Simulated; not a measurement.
{"formula": "Cs2FeTe3", "space_group": "Cmcm", "property": "band gap", "method": {"name": "HSE06, without phonons or spin–orbit coupling", "program": "dft", "known_error": "In our tests HSE06 left no gap in two magnets that are measured to have one of about 1 eV or more."}, "notes": ["The calculation keeps the crystal's symmetry, so it could miss a gap that needs orbitals or charges to order, or atoms to pair.", "The remaining notes are on the crystal's structure and ground state.", "r²SCAN+rVV10 can give a metal moments that are too large, or that the real one lacks, and can choose the wrong order."], "values": {"band_gap_eV": 0.0}, "structure": {"cell": {"a": 13.945, "b": 10.389, "c": 6.617}, "sites": [["Cs", "8g", 0.1471, 0.1657, 0.25], ["Fe", "4c", 0, 0.5976, 0.25], ["Te", "4c", 0, 0.8413, 0.25], ["Te", "8e", 0.3651, 0, 0]], "relaxed_in": "r²SCAN+rVV10", "starting_structure": "a calculated one from the Alexandria database"}, "ground_state": {"method": "r²SCAN+rVV10", "program": "dft", "energy_above_hull_meV_per_atom": 64, "band_gap_eV": 0.0, "band_gap_with_spin_orbit_eV": 0.0, "magnetic_order": "antiferromagnetic"}, "run_times": {"this_property": ["HSE06 single point with band energies, 2 runs (24 atoms, 8 k-points, bands at 8 k-points, spin-polarised): 49 to 52 s each on 32 vCPUs (AMD EPYC).", "PBEsol+U single point, 2 runs (24 atoms, 4 k-points, spin-polarised): 8 to 9 s each on 4 vCPUs (AMD EPYC).", "PBEsol+U search for the lowest filling of the orbitals (24 atoms, 4 k-points, spin-polarised, light settings): 1.8 min on 4 vCPUs (AMD EPYC).", "Together these used 62 vCPU-minutes."]}}